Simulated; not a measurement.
{"fragment": "C2H5", "formula": "C2H5", "face": "IrAl(110)", "about": "Part of a network of reactions for the thermal atomic layer deposition of IrAl on itself. The slab was cut from the crystal at rev-vdW-DF2's lattice (a = 3.006 Å), and is 6.5 Å thick, with its lowest 50% of atoms held and Al and Ir outermost. In rev-vdW-DF2 it had the lowest surface energy, by only 1 to 3%, of 8 endings of 5 low-index faces that aren't polar, each in its smallest cell, at chemical potentials midway between those of the film's equilibria with its two neighbouring solids. In rev-vdW-DF2's tests of this slab with Cl, CO and an adatom, a finer k-mesh than the energies' moved an energy of adsorption by up to 0.04 eV (2.2%), a wider cell (where the site was the same) by 0.02 eV (1.0%), and more held layers by 0.08 eV (4.1%), where the percentages are of those energies' mean size.", "method": "Plane-wave PAW DFT. rev-vdW-DF2 made the structures and vibrations, from starts that learned potentials proposed, and r²SCAN+rVV10, optB88-vdW and RPBE are single points on those structures. optB88-vdW is close kin to rev-vdW-DF2, so their agreement shows little, and RPBE has no dispersion, so it binds large fragments too weakly. A star marks what is adsorbed. Each fragment is alone in its cell on a clean face, where a film that grows is crowded and rough. Energies are electronic, with no zero-point energy unless they say so. The slab is Al32Ir32, with its lowest 32 atoms held, in a cell of 1.02 nm² by 22.5 Å, with a dipole correction. Its k-mesh is 2×2 shifted for structures and 3×3 for energies, which are extrapolated from a Gaussian smearing of 0.2 eV. Each energy had a search for lower electronic states. rev-vdW-DF2's also tested for a magnet, and the other methods have spin only where it found one. Free molecules and solids were relaxed in rev-vdW-DF2 too, in cells and meshes of their own, and each method has one cutoff for them and the slab. Atoms count as bonded within 1.22 times the sum of their covalent radii plus 0.1 Å, and hollows of different stacking aren't told apart. Wavenumbers are with the slab held still, so by the reduced mass the stretch of a bond to one of its atoms is too low, by up to about half where that atom is much the lighter.", "search": "The learned potential PET-MAD relaxed 40 starts, which were made by docking it at random sites. It then tried 16 changes to the lowest. Another learned potential relaxed 96 more starts. DFT relaxed 4 of the proposed structures.", "known_errors": ["Against 9 binding energies of H, O and small molecules on Ru, Rh and Ir, derived from measurements, the mean absolute error was 0.33 eV (29% of the mean size) in rev-vdW-DF2, 0.49 (43%) in r²SCAN+rVV10, 0.33 (29%) in optB88-vdW and 0.29 (25%) in RPBE. In rev-vdW-DF2, all of them were too strong. RPBE's error is mostly that of NH₃ and two alkanes, which it binds too weakly or not at all. In rev-vdW-DF2, 7 differences between them of over 0.2 eV (0.61 on average) were 25% off, and 100% had the right sign. So rev-vdW-DF2 missed our pass mark (0.2 eV and 25%, with differences under 50% off and 85% right in sign). Trends between faces are barely tested. No measured case had a halogen, a precursor or a large ligand, or was on Mo or a compound.", "A random 75 early fragments were searched again, about three times as hard and from another seed. In rev-vdW-DF2 that found a state over 0.1 eV lower (3% of a mean formation energy) in 6 of them, by at most 0.8 eV. The larger ones among them had had about 50 to 65 starts on PET-MAD, where later ones have 112."], "first_starts_that_became_something_else_on_PET-MAD": {"C2H4* + H*": 2}, "formation_energy_eV": {"reaction": "2 CH4(g) → C2H5* + 1.5 H2(g)", "rev-vdW-DF2": 1.03, "r²SCAN+rVV10": 1.11, "optB88-vdW": 1.02, "RPBE": 1.71, "range": "0.69 eV, 57% of their mean size (0.09 eV without RPBE)", "signs": "agree"}, "in_rev-vdW-DF2": {"bonded": "C to 1 Ir", "bonds_to_the_slab_Å": {"C1–Ir(s)": [2.19]}, "own_bonds_Å": {"C1–H2": 1.1, "C1–H3": 1.1, "C1–C4": 1.53, "C4–H5": 1.1, "C4–H6": 1.1, "C4–H7": 1.1}, "bader_charge_e": -0.17, "bader_charges_e": {"C1": -0.12, "H2": -0.02, "H3": -0.01, "C4": 0.02, "H5": -0.01, "H6": -0.03, "H7": -0.0}, "work_function_eV": {"clean": 5.22, "with_it": 4.99}, "d_band_centre_of_the_bonded_atoms_when_clean_eV": -1.69, "largest_move_of_a_slab_atom_Å": 0.16, "wavenumbers_cm-1": "46 57 105 234 288 433 655 917 943 997 1156 1212 1345 1418 1430 1438 2893 2926 2947 2962 2984", "structure_Å": "C1 0.00 0.00 2.10; H2 0.74 -0.76 2.40; H3 0.43 0.97 2.39; C4 -1.30 -0.25 2.85; H5 -1.73 -1.24 2.62; H6 -2.07 0.51 2.62; H7 -1.13 -0.20 3.94; Ir(s) -0.11 -0.01 -0.09"}, "run_times": ["a search for a fragment's poses with the learned potential PET-MAD (71 atoms): 124 s on 16 vCPUs (AMD EPYC).", "relaxations with a learned potential, and not DFT (71 atoms): 16 s on one shared H100.", "rev-vdW-DF2 relaxation of a slab, 5 runs (64 to 71 atoms): 18 to 266 s each on 16 vCPUs (AMD EPYC).", "rev-vdW-DF2 single point on a slab, with a search for lower electronic states, 3 runs (64 to 71 atoms): 18 to 176 s each on 16 vCPUs (AMD EPYC).", "r²SCAN+rVV10 single point on a slab, with a search for lower electronic states, 2 runs (64 to 71 atoms): 67 to 521 s each on 16 vCPUs (AMD EPYC, Intel Xeon).", "optB88-vdW single point on a slab, with a search for lower electronic states, 2 runs (64 to 71 atoms): 24 to 103 s each on 16 vCPUs (AMD EPYC, Intel Xeon).", "RPBE single point on a slab, with a search for lower electronic states, 2 runs (64 to 71 atoms): 18 to 23 s each on 16 vCPUs (AMD EPYC).", "rev-vdW-DF2 force constants of an adsorbate by finite differences in the DFT code, 2 runs (71 atoms): 295 to 759 s each on 16 vCPUs (AMD EPYC, Intel Xeon)."]}